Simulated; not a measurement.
{"formula": "MgBr2·H2O", "space_group": "Pnma", "property": "refractive index and optical absorption", "method": {"name": "r²SCAN+rVV10 by independent particles, moved to HSE06's gap, without excitons, local fields, phonons or spin–orbit coupling", "program": "dft", "known_error": "In our tests on 54 crystals with direct gaps over 1.2 eV, it missed the refractive index measured below the gap by 3% on average, while Abbe numbers were about a quarter too high, and absorption near the edge was often only half the measured."}, "notes": ["Local fields would lower the index and the absorption most for light polarised perpendicular to its chains.", "The remaining notes are on the crystal's structure and ground state.", "The gap in r²SCAN+rVV10 is typically 20 to 30% too narrow, by our tests."], "caution": "Some of these results are doubtful; see the notes after them.", "structure": {"cell": {"a": 9.255, "b": 3.833, "c": 11.665}, "sites": [["Mg", "4c", 0.1844, 0.25, 0.0247], ["O", "4c", 0.3266, 0.25, 0.1536], ["H", "4c", 0.3023, 0.25, 0.2348], ["H", "4c", 0.4311, 0.25, 0.1458], ["Br", "4c", 0.1784, 0.25, 0.4124], ["Br", "4c", 0.4711, 0.25, 0.6336]], "relaxed_in": "r²SCAN+rVV10", "starting_structure": "a guess, made by putting other elements into another crystal's structure, and relaxing or resizing it with learned potentials"}, "values": {"refractive_index_at_long_wavelengths": 1.74, "electronic_permittivity": 3.02, "refractive_index_at_589_nm": 1.77, "refractive_index_at_589_nm_by_polarisation": {"along a": 1.78, "along b": 1.76, "along c": 1.76}, "birefringence_at_long_wavelengths": 0.018, "birefringence_at_589_nm": 0.02, "abbe_number": 41, "onset_of_direct_absorption_at_1_per_μm_eV": 5.84, "onset_above_band_gap_eV": 0.07, "onset_of_direct_absorption_at_10_per_μm_eV": 6.61, "direct_absorption_at_589_nm_per_μm": 0, "efficiency_of_an_ideal_solar_cell_0.5_μm_thick_by_direct_absorption_percent": 0.0}, "ground_state": {"method": "r²SCAN+rVV10", "program": "dft", "energy_above_hull_meV_per_atom": 0, "magnetic_order": "none"}, "notes_on_the_results": {"notes": ["Every transition is moved up by 0.57 eV, which makes the least direct gap 5.77 eV, as in HSE06. That is also its band gap.", "The transition across r²SCAN+rVV10's least direct gap, at Γ, is allowed: its Kane energy 2|p|²/m is 3.74 eV, as a mean over polarisations (0.00 along a, 11 along b and 0.00 along c). Another strong transition lies only 0.13 eV higher, and isn't counted.", "Some polarisation reaches 1 per μm at 5.78 eV, and at 5.92 eV all of them do, a spread of 0.14 eV. By axis, it is first reached at 5.92 eV along a, 5.78 eV along b and 5.88 eV along c.", "Up to 13 eV, the mean ε₂, smoothed by 0.1 eV, has peaks of 6.2 at 8.7 eV and 5.3 at 10.2 eV.", "Spin–orbit coupling, which is left out, narrows the least direct gap by 0.15 eV, and may move the onsets by as much.", "The onsets share the error of HSE06's gap. In our tests on crystals other than halides to which it gave 4 to 6 eV, HSE06 missed 14 measured band gaps by 0.4 eV on average, nearly always too narrow, and 28 edges of absorption by as much, either way."]}, "run_times": {"this_property": ["HSE06 single point with band energies (24 atoms, 12 k-points, bands at 4 k-points): 14 s on 16 vCPUs (AMD EPYC).", "r²SCAN+rVV10 single point with independent-particle optics (24 atoms, 48 k-points, 147 bands, k·p interpolation between the k-points): 1.7 min on 4 vCPUs (Intel Xeon).", "r²SCAN+rVV10 single point with independent-particle optics (24 atoms, 48 k-points, 1 k-point for the optics, 51 empty bands): 32 s on 4 vCPUs (AMD EPYC).", "Together these used 13 vCPU-minutes."]}}